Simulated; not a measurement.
{"formula": "VH2", "space_group": "I4/mmm", "property": "optical response and colour of a metal", "method": {"name": "r²SCAN", "program": "dft", "known_error": "In our tests on 21 metals, its reflectance near 633 nm missed the measured one by 4 percentage points in the median, but by 19 to 28 in copper, TiN and AuAl₂, and in an earlier test by 38 in VN."}, "notes": ["The spectrum is that of independent particles, without local fields or spin–orbit coupling. The free electrons' damping isn't calculated, but taken as 0.1 eV. The transitions between bands are smeared by 0.1 eV, and their lifetimes, which would smooth peaks and dips, are left out.", "A reflectance is a flat surface's at normal incidence, and the colour is that of its mirror reflection in daylight. They and ε are means over polarisations. The film is free-standing and has that mean ε, and the sunlight is AM1.5G. The sphere is far smaller than the wavelength, and a value for a range is a mean over photon energy.", "These are the figures of the magnetic order that is given, and can change much with that order. The plasma energy and colour can be far off if the moments are false.", "The lowest plasmon is taken as the first energy at which ε₁ rises through zero with an ε₂ under 2, or under 5 if that zero is sharp. The strongest peak of energy loss can lie far higher. Over 8 eV ε₁ often grazes zero, so the plasmon can be many eV wide, and another zero could have counted. Its energy hasn't been tested against measurement."], "caution": "The crystal's structure or ground state is in some doubt; see the notes after the results.", "structure": {"cell": {"a": 3.087, "c": 4.155}, "sites": [["V", "2a", 0, 0, 0], ["H", "4d", 0, 0.5, 0.25]], "relaxed_in": "r²SCAN", "starting_structure": "a measured one from the Crystallography Open Database"}, "values": {"unscreened_plasma_energy_of_free_electrons_eV": 3.97, "least_unscreened_plasma_energy_over_polarisations_eV": 3.89, "polarisation_of_plasmon_and_onset": "none, as they are those of the mean ε", "lowest_plasmon_eV": 12.82, "interband_onset_eV": 0.33, "reflectance_percent": {"450 nm": 45, "550 nm": 51, "633 nm": 52, "650 nm": 53}, "permittivity_at_633_nm": {"ε1": 5.0, "ε2": 22}, "interband_ε2": {"0.5 eV": 2.7, "0.75 eV": 3.0, "1 eV": 2.4, "1.25 eV": 5.6, "1.5 eV": 16, "2 eV": 21, "3 eV": 8.5, "5 eV": 5.0}, "colour_CIELAB": {"L*": 77, "a*": -2, "b*": 6, "C*": 6}, "sunlight_absorbed_by_an_opaque_piece_percent": 52, "daylight_through_a_10_nm_film_percent": 24, "width_of_hyperbolic_range_eV": 0.0, "absorption_of_a_small_sphere_in_water_um2_per_um3": {"400 to 700 nm": 18, "700 to 1350 nm": 4.0}, "mean_interband_ε2_from_800_to_2500_nm": 5.4}, "ground_state": {"method": "r²SCAN", "program": "dft", "energy_above_hull_meV_per_atom": 0, "magnetic_order": "antiferromagnetic"}, "notes_on_the_results": {"notes": ["The free electrons' plasma energy is 3.97 eV (4.0 across c and 3.9 along c). The mean ε₁ first rises through zero at 0.90 eV, but with an ε₂ of 4.7 that is too damped to count as a plasmon. With such a loss a zero counts only if its width is under a fifth of its energy, and this one's width is 0.18 eV, which depends on the assumed damping. The lowest zero that is sharp, or has little loss, is the plasmon at 12.82 eV. By axis, the lowest plasmons are: none under 8 eV (a zero at 0.94 eV is too damped) across c and 0.85 eV along c.", "Up to 8 eV, the mean ε₂ of the transitions between bands has a local peak of 24 at 1.8 eV. It first reaches 1 at 0.33 eV. A clear window, in which it stays under 1 just above the plasmon, is looked for only where the plasmon lies under 5 eV.", "Between 0.5 and 5 eV, a small sphere of it in water absorbs with its most prominent peak at 0.81 eV, where its cross-section for each volume is 15 μm² per μm³ and ε is −2.3 + 3.2i for the polarisation that absorbs most. By 5 eV that cross-section has risen further, to 55. The sphere's plasmon needs ε₁ near −3.5 and a small ε₂.", "From 2.88 eV to 3.58 eV, ε₁ is negative for one polarisation and positive for another, and that is the widest of several such stretches. But to count as hyperbolic it has to be larger in size than ε₂ in both, and no such range is 0.05 eV wide. Within that stretch it comes nearest at 3.00 eV, where ε is 1.5 + 7.5i across c and −1.6 + 11i along c.", "The remaining notes are on the crystal's structure and ground state.", "The crystal's relaxation began in space group Fm-3m with 3 atoms in the primitive cell, and didn't keep that symmetry.", "Only some starts reach its moments, and DFT often gives such a metal moments that the real one lacks, so this one's may not be real."]}, "run_times": {"this_property": ["r²SCAN single point with independent-particle optics (6 atoms, 6,912 k-points, 27 empty bands, spin-polarised): 45 s on 16 vCPUs (AMD EPYC)."]}}